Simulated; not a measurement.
{"formula": "CaLa2Ir2", "space_group": "P4/mbm", "property": "plasma frequency and Fermi velocity", "method": {"name": "r²SCAN", "program": "The DFT code and BoltzTraP2 26.3.1", "known_error": "In our tests on 28 metals, its plasma frequencies missed the measured ones by 13% in the median and were mostly too high, most of all in the magnets Fe and FeSn, at 1.7 and 2.6 times the measured."}, "notes": ["BoltzTraP2 interpolated the bands from 560 irreducible k-points. The sums over the Fermi surface are at 300 K, without spin–orbit coupling. The plasma frequency is Drude's, unscreened. All electrons are taken to have one mean free path λ, which isn't calculated. Correlations that make electrons heavier are left out."], "values": {"plasma_frequency_eV": 1.84, "rms_fermi_velocity_1e5_m_per_s": 3.1, "resistivity_times_mean_free_path_1e-16_ohm_m2": 51.2, "lowest_plasma_frequency_eV": 1.72, "highest_plasma_frequency_eV": 1.9, "resistivity_times_mean_free_path_along_best_axis_1e-16_ohm_m2": 50.4, "resistivity_times_mean_free_path_along_worst_axis_1e-16_ohm_m2": 53.0}, "structure": {"cell": {"a": 7.971, "c": 3.964}, "sites": [["Ca", "2a", 0, 0, 0], ["La", "4h", 0.1573, 0.6573, 0.5], ["Ir", "4g", 0.3589, 0.8589, 0]], "relaxed_in": "r²SCAN", "starting_structure": "a calculated one from the Open Quantum Materials Database"}, "ground_state": {"method": "r²SCAN", "program": "dft", "energy_above_hull_meV_per_atom": 55, "magnetic_order": "none"}, "notes_on_the_results": {"notes": ["The plasma frequency is 1.90 eV in the ab plane and 1.72 along c, with a root mean square of 1.84. On their own k-mesh, these sums have 0.34 states per eV and atom at the Fermi level.", "The resistivity times λ is 50.4 × 10⁻¹⁶ Ω m² in the ab plane and 53.0 along c, with a harmonic mean of 51.2."]}, "run_times": {"this_property": ["r²SCAN single point with band energies (10 atoms, 180 k-points, bands at 42 k-points): 26 s on 4 vCPUs (AMD EPYC).", "r²SCAN single point with band energies, 6 runs (10 atoms, 180 k-points): from 11 s (bands at 96 k-points) to 24 s (bands at 320 k-points) on 16 vCPUs (AMD EPYC), summing to 1.9 min.", "BoltzTraP2, band interpolation and Boltzmann transport, 4 runs (10 atoms): from 3 s (5 bands, 42 irreducible k-points) to 5 s (6 bands, 560 irreducible k-points) on 4 vCPUs (AMD EPYC), summing to 14 s.", "Together these used 33 vCPU-minutes."]}}